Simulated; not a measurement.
{"formula": "ThSnI6", "space_group": "P-31c", "property": "refractive index and optical absorption", "method": {"name": "r²SCAN+rVV10 by independent particles, moved to HSE06's gap, without excitons, local fields, phonons or spin–orbit coupling", "program": "dft", "known_error": "In our tests on 54 crystals with direct gaps over 1.2 eV, it missed the refractive index measured below the gap by 3% on average, while Abbe numbers were about a quarter too high, and absorption near the edge was often only half the measured."}, "notes": ["The onsets share the error of HSE06's gap. In our tests on 31 oxides and halides of Zn, Cd, Ga, In, Ge, Sn or Sb, HSE06's gap was nearly always narrower than the measured one, by 0.55 eV on average.", "The remaining notes are on the crystal's structure and ground state.", "The gap of a halide in r²SCAN+rVV10 is typically 25 to 35% too narrow, by our tests.", "With spin–orbit coupling a gap in r²SCAN+rVV10 is usually too narrow, so it needn't be nearer the real one than the gap without."], "caution": "Some of these results are doubtful; see the notes after them.", "values": {"refractive_index_at_long_wavelengths": 2.41, "electronic_permittivity": 5.79, "refractive_index_at_589_nm": 2.69, "refractive_index_at_589_nm_by_polarisation": {"across c": 2.67, "along c": 2.72}, "birefringence_at_long_wavelengths": 0.019, "birefringence_at_589_nm": 0.051, "abbe_number": null, "onset_of_direct_absorption_at_1_per_μm_eV": 2.71, "onset_above_band_gap_eV": 0.37, "onset_of_direct_absorption_at_10_per_μm_eV": 2.86, "direct_absorption_at_589_nm_per_μm": 0, "efficiency_of_an_ideal_solar_cell_0.5_μm_thick_by_direct_absorption_percent": 7.5}, "structure": {"cell": {"a": 7.571, "c": 13.997}, "sites": [["Th", "2c", "1/3", "2/3", 0.25], ["Sn", "2b", 0, 0, 0], ["I", "12i", -0.0092, 0.3415, 0.1257]], "relaxed_in": "r²SCAN+rVV10", "starting_structure": "a calculated one from the Materials Project"}, "ground_state": {"method": "r²SCAN+rVV10", "program": "dft", "energy_above_hull_meV_per_atom": 39, "magnetic_order": "none"}, "notes_on_the_results": {"notes": ["Every transition is moved up by 0.33 eV, which makes the least direct gap 2.64 eV, as in HSE06. The band gap in HSE06 is 2.34 eV, and without phonons nothing is absorbed between the two.", "The transition across r²SCAN+rVV10's least direct gap, at Γ, is allowed: its Kane energy 2|p|²/m is 1.47 eV, as a mean over polarisations (2.2 across c and 0.00 along c). That is summed over the 2 transitions within about 0.03 eV of the lowest. Another strong transition lies only 0.10 eV higher, and isn't counted.", "The polarisations' onsets lie close together: their spread, from where one reaches 1 per μm to where all do, is 0.07 eV.", "Up to 10 eV, the mean ε₂, smoothed by 0.1 eV, has peaks of 7.3 at 3.1 eV, 8.3 at 4.3 eV and 4.8 at 7.7 eV.", "The mean index rises by 0.3646 from 656 to 486 nm, for an Abbe number of 4.6, which doesn't count, since the crystal absorbs at or near those wavelengths.", "Sunlight (AM1.5G) offers 8.4 mA/cm² above the band gap of 2.34 eV, of which a film 500 nm thick on a mirror, with no reflection at its front, absorbs 4.0 by direct transitions. With only the radiative loss of a perfect absorber with that gap, a film's efficiency would be 7.5%. With so indirect a gap a real film also absorbs with a phonon's help, as silicon does, and could be far more efficient.", "Spin–orbit coupling, which is left out, narrows the least direct gap by 0.18 eV, and may move the onsets by as much."]}, "run_times": {"this_property": ["HSE06 single point with band energies (16 atoms, 18 k-points, bands at 4 k-points): 43 s on 32 vCPUs (AMD EPYC).", "r²SCAN+rVV10 single point with independent-particle optics (16 atoms, 32 k-points, 267 bands, k·p interpolation between the k-points): 3.5 min on 4 vCPUs (AMD EPYC).", "r²SCAN+rVV10 single point with independent-particle optics (16 atoms, 32 k-points, 1 k-point for the optics, 61 empty bands): 55 s on 4 vCPUs (AMD EPYC).", "Together these used 41 vCPU-minutes."]}}